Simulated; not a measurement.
{"formula": "TaAu5", "space_group": "C2/m", "property": "relaxed structure and formation energy", "method": {"name": "r²SCAN", "program": "our DFT code", "known_error": "On alloys and other crystals with few anions or none in our tests, it missed measured formation enthalpies by 0.05 eV per atom and volumes by 1.5% on average. Its competing phases and elements may have used any of our builds. Put on one zero, their energies agreed within 0.13 meV per atom in nine of ten, but about one magnetic run in fifty ended in another state."}, "notes": ["A learned potential took the relaxation's first steps, and DFT finished it. No distortion of lower symmetry was looked for, except any that an order of spins or orbitals brings, so the crystal may be unstable against one.", "The values with spin–orbit coupling rest on a further run, with no atom moved. All the others leave it out. In our tests on six compounds, our DFT code and VASP differed by 0.01 eV per atom on average in the coupling's effect on the formation energy.", "The hull is built from a list of measured and predicted phases of these elements, in the same method. Most of those were relaxed by a learned potential and then loosely by DFT, which in a few left the potential's cell as it was.", "In our tests the cohesive energies of 22 transition metals missed by 0.4 eV per atom on average, and a compound carries its elements' errors in proportion.", "The states at the Fermi level are averaged over about 0.1 eV.", "A label such as Au1 counts that element's sites, in the structure's order.", "The formation energy is relative to bcc Ta and fcc Au."], "structure": {"cell": {"a": 12.309, "b": 2.862, "c": 6.222, "beta": 105.01}, "sites": [["Ta", "2a", 0, 0, 0], ["Au", "2c", 0, 0, 0.5], ["Au", "4i", 0.3346, 0, 0.6738], ["Au", "4i", 0.3396, 0, 0.161]], "relaxed_in": "r²SCAN", "before_relaxation": {"source": "a calculated one from the Alexandria database", "space_group": "C2/m", "cell": {"a": 12.54, "b": 2.871, "c": 6.245, "beta": 104.83}, "sites": [["Ta", "2a", 0, 0, 0], ["Au", "2c", 0, 0, 0.5], ["Au", "4i", 0.3343, 0, 0.6748], ["Au", "4i", 0.34, 0, 0.1606]]}}, "values": {"formation_energy_eV_per_atom": 0.013, "energy_above_hull_meV_per_atom": 64, "cohesive_energy_eV_per_atom": 4.17, "band_gap_eV": 0.0, "states_at_fermi_level_per_eV_per_atom": 0.42, "unenhanced_sommerfeld_coefficient_mJ_per_K2_per_mol_of_atoms": 0.98, "density_g_per_cm3": 18.29, "volume_Å3_per_atom": 17.64, "magnetic_order": "none", "formation_energy_with_spin_orbit_eV_per_atom": 0.0, "band_gap_with_spin_orbit_eV": 0.0, "states_at_fermi_level_with_spin_orbit_per_eV_per_atom": 0.42, "dimensions_of_bonding": 3, "is_polar": false, "nearest_neighbours_Å": {"Ta–Au": 2.82, "Au–Au": 2.86}, "neighbours": {"Ta": "10 Au (4 at 2.82, 4 at 2.86 and 2 at 3.11 Å) and 2 Ta at 2.86 Å [cuboctahedron]", "Au1": "10 Au (2 at 2.86, 4 at 2.87 and 4 at 2.92 Å) and 2 Ta at 3.11 Å [cuboctahedron]", "Au2": "2 Ta at 2.86 Å and 10 Au at 2.86 to 3.21 Å [cuboctahedron]", "Au3": "2 Ta at 2.82 Å and 10 Au at 2.86 to 3.21 Å [cuboctahedron]"}, "lowest_mixture_of_other_formulas": [{"formula": "TaAu4", "space_group": "I4/mmm", "share_of_atoms": 0.833, "formation_energy_eV_per_atom": -0.062, "structure_is_from": "Alexandria"}, {"formula": "Au", "share_of_atoms": 0.167}], "energy_above_that_mixture_meV_per_atom": 64}, "notes_on_the_results": {"notes": ["Another structure of this formula, one from Alexandria in space group P4/mmm, lies 60 meV per atom below the crystal. That structure has a formation energy of −0.047 eV per atom and 17.5 Å³ per atom, and is listed with 6 atoms in its primitive cell. On its own mesh of k-points, that structure's gap is zero in r²SCAN.", "No lower state came from starting with parallel or opposed spins."]}, "run_times": {"relaxation_and_ground_state": ["The learned potential PET-MAD, first guess at the structure, which DFT may not use (6 atoms): 9 s on 4 vCPUs (AMD EPYC).", "Our DFT code, r²SCAN single point, 7 runs (6 atoms): from 9 s (288 k-points, light settings) to 28 s (864 k-points) on 4 vCPUs (Intel Xeon), summing to 2.1 min.", "Our DFT code, r²SCAN single point, 4 runs (12 atoms, 144 k-points, spin-polarised, light settings): 7 to 13 s each on 16 vCPUs, summing to 39 s.", "Our DFT code, r²SCAN relaxation, 2 runs (6 atoms): 10 s (405 k-points, 6 steps) and 15 s (864 k-points, 5 steps) on 16 vCPUs (Intel Xeon).", "Our DFT code, r²SCAN single point with band energies (6 atoms, 525 k-points, bands at 577 k-points): 12 s on 16 vCPUs (Intel Xeon).", "Our DFT code, r²SCAN single point with density of states (6 atoms, 200 k-points, 1,600-point k-mesh for the density of states): 10 s on 16 vCPUs (Intel Xeon).", "Our DFT code, r²SCAN+SOC single point with density of states (6 atoms, 200 k-points, 1,600-point k-mesh for the density of states): 17 s on 16 vCPUs (AMD EPYC).", "Together these used 36 vCPU-minutes."]}}